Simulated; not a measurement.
{"formula": "FeP3O9", "space_group": "P-1", "property": "magnetic ground state among collinear orders", "method": {"name": "r²SCAN+U (U = 2.5 eV on Fe)", "program": "dft", "known_error": "On oxides and halides with a U in our tests, it told rightly whether a magnet has a net moment or is an antiferromagnet in 158 of 184, missed measured ordered moments by 0.3 μB on average, and gave an order to 10 of 11 that really have none. Its competing phases and elements may have used any of our builds. Put on one zero, their energies agreed within 0.13 meV per atom in nine of ten, but about one magnetic run in fifty ended in another state."}, "notes": ["The moments are spins alone, and a site's is that within a sphere whose radius is about 0.4 of its atom's shortest bond.", "A label such as O1 counts that element's sites, in the structure's order.", "In our tests on oxides, the gap in r²SCAN with a U missed measured ones by 0.5 eV on average, and was about as often too wide as too narrow."], "caution": "Some of these results are doubtful; see the notes after them.", "structure": {"cell": {"a": 6.509, "b": 6.937, "c": 7.292, "alpha": 74.26, "beta": 86.77, "gamma": 90.62}, "sites": [["Fe", "2i", 0.1472, 0.0992, 0.1376], ["P", "2i", 0.1295, 0.7584, 0.5473], ["P", "2i", 0.3349, 0.4029, 0.7595], ["P", "2i", 0.3522, 0.9825, 0.7722], ["O", "2i", 0.0579, 0.2372, 0.325], ["O", "2i", 0.1096, 0.8362, 0.3377], ["O", "2i", 0.1695, 0.9373, 0.9193], ["O", "2i", 0.1767, 0.3344, 0.9258], ["O", "2i", 0.2103, 0.5407, 0.5867], ["O", "2i", 0.3093, 0.8886, 0.6033], ["O", "2i", 0.3644, 0.213, 0.6692], ["O", "2i", 0.4463, 0.0881, 0.1534], ["O", "2i", 0.4692, 0.5037, 0.2232]], "relaxed_in": "r²SCAN+U (U = 2.5 eV on Fe)", "starting_structure": "a calculated one from the Alexandria database"}, "values": {"magnetic_order": "antiferromagnetic", "kind_of_order_is_decided_in_this_method": true, "net_moment_μB_per_formula_unit": 0.0, "site_moments_μB": {"Fe": [4.01, -4.01], "O1": [0.08, -0.08], "O2": [0.05, -0.05], "O4": [0.1, -0.1], "O8": [0.07, -0.07]}, "list_of_orders": [{"order": "the ground state's order (spins opposed in all of the Fe–Fe pairs at 3.39 Å, none at 5.25 Å and none at 5.76 Å)", "energy_meV_per_magnetic_atom": -10.9}, {"order": "spins opposed in all of the Fe–Fe pairs at 3.39 Å, none at 5.25 Å and all at 5.76 Å", "energy_meV_per_magnetic_atom": -10.5}, {"order": "spins opposed in none of the Fe–Fe pairs at 3.39 Å, all at 5.25 Å and none at 5.76 Å", "energy_meV_per_magnetic_atom": -8.9}, {"order": "spins opposed in none of the Fe–Fe pairs at 3.39 Å, all at 5.25 Å and all at 5.76 Å", "energy_meV_per_magnetic_atom": -8.6}, {"order": "parallel spins", "energy_meV_per_magnetic_atom": 0}]}, "ground_state": {"method": "r²SCAN+U", "program": "dft", "energy_above_hull_meV_per_atom": 59}, "notes_on_the_results": {"notes": ["By their coarse meshes of k-points, the list's energies can be several meV off.", "The crystal lies 59 meV per atom above another structure of this formula, a measured one (COD 1520966) in space group Cc.", "Spins are opposed in all of the Fe–Fe pairs at 3.39 Å. The spins form (110) layers 2.3 Å apart, two up and two down.", "This is the lowest state found from 17 collinear starts. The list's distances and energies, per Fe, are from rougher runs with fewer k-points, on the structure relaxed from parallel spins. With the full k-points, and relaxed only where that promised a gain, this state lies 10.9 meV per Fe below parallel spins. Relaxing this order promised next to no gain, so its structure is the one to which the parallel start relaxed. The list leaves out further states, from −7.4 up."]}}